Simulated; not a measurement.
{"formula": "K2TlVCl6", "space_group": "P-1", "property": "magnetic ordering temperature, exchange couplings and magnons", "method": {"name": "r²SCAN+U+rVV10 (U = 1 eV on V) fit to collinear orders' energies, with a classical Monte Carlo", "program": "The DFT code and UppASD 6.0.2", "known_error": "On oxides and fluorides with a U it was mostly too low, and came within a quarter of the measured ordering temperature for 7 of 9 in our first test but only 1 of 11 in a second, where it gave 0.1 to 2 times the measured one, and it was far too high for a ferromagnetic iodide."}, "notes": ["These values belong to the calculated collinear order, which may well not be the real one, and another order would have others.", "The couplings are from the energies of collinear orders, with the relaxed crystal held. 15 runs were made, in cells of up to 40 atoms. The k-meshes have 12 to 18 points.", "The magnons are from linear spin-wave theory without anisotropy.", "The Curie–Weiss temperature is much rougher than an ordering temperature, and can have the wrong sign where couplings compete.", "A coupling's neighbours are the number of such pairs that an atom of its first site has, on average.", "With the same couplings, quantum spins S would have mean-field and Curie–Weiss temperatures (S + 1)/S times as large as these classical ones.", "With a U the couplings and magnons may still be too strong. Classical spins order too low, which can hide that in the temperature.", "The values leave out spin–orbit coupling.", "The remaining notes are on the crystal's structure and ground state.", "In our tests on five chlorides and bromides, the gap in r²SCAN with a U was up to 1.5 eV too narrow.", "r²SCAN+U+rVV10 can choose the wrong magnetic order, or give one to a crystal that really has none.", "With a U, an order of the d orbitals can distort a crystal far more than it really does."], "caution": "Some of these results are doubtful; see the notes after them.", "values": {"neel_temperature_K": 2.6, "mean_field_temperature_K": 3.4, "curie_weiss_temperature_K": 0.8, "model_keeps_the_order": true, "magnon_bandwidth_meV": 1.2, "fastest_magnon_speed_km_per_s": 0.39, "slowest_magnon_speed_km_per_s": 0.31, "mean_spins_with_what_they_induce_μB": {"V": 2.0}, "chief_couplings": [{"pair": "V–V", "distance_Å": 6.92, "neighbours": 2, "spins": "parallel", "J_meV": 0.14}, {"pair": "V–V", "distance_Å": 7.2, "neighbours": 2, "spins": "parallel", "J_meV": 0.08}, {"pair": "V–V", "distance_Å": 7.38, "neighbours": 2, "spins": "opposed", "J_meV": -0.08}, {"pair": "V–V", "distance_Å": 7.51, "neighbours": 2, "spins": "parallel", "J_meV": 0.05}, {"pair": "V–V", "distance_Å": 7.62, "neighbours": 2, "spins": "opposed", "J_meV": -0.04}, {"pair": "V–V", "distance_Å": 7.81, "neighbours": 2, "spins": "opposed", "J_meV": -0.05}]}, "structure": {"cell": {"a": 6.921, "b": 7.2, "c": 7.382, "alpha": 64.72, "beta": 64.28, "gamma": 64.22}, "sites": [["K", "2i", 0.263, 0.2535, 0.2711], ["Tl", "1a", 0, 0, 0], ["V", "1h", 0.5, 0.5, 0.5], ["Cl", "2i", 0.1846, 0.3681, 0.672], ["Cl", "2i", 0.2766, 0.8136, 0.6232], ["Cl", "2i", 0.3929, 0.686, 0.1833]], "relaxed_in": "r²SCAN+U+rVV10 (U = 1 eV on V)", "starting_structure": "a calculated one from the Alexandria database"}, "ground_state": {"method": "r²SCAN+U+rVV10", "program": "dft", "energy_above_hull_meV_per_atom": 43, "magnetic_order": "antiferromagnetic", "kind_of_order_is_decided_in_this_method": false}, "notes_on_the_results": {"notes": ["They are fitted to E = −Σ J e·e over pairs of unit vectors, so a positive J favours parallel spins. There are 6 couplings, out to 7.8 Å, which take in those of longer bonds. The fit misses the energies by 0.03 meV per spin, where those energies span 0.64 meV per spin. So large a misfit could hide weak couplings that matter, so the results are rough.", "All of one atom's couplings add up to: V +0.88 meV. In such a sum each counts as positive where it favours this order. In the model, parallel spins lie 0.33 meV per spin above this order, with the structure held.", "In the model this order is stable against every small turn, so no spiral, canting or other order lies lower.", "The remaining notes are on the crystal's structure and ground state.", "The crystal's relaxation began in space group R-3 with 10 atoms in the primitive cell, and didn't keep that symmetry.", "The magnetic order is undecided, since the lowest states are too close to rank with confidence.", "The gap depends on the order: in r²SCAN+U+rVV10 and on the same k-points, another state, with a net moment of 2.0 μB per formula unit, has a gap that is 0.15 eV narrower."]}, "run_times": {"this_property": ["r²SCAN+U+rVV10 single point, 15 runs (spin-polarised): from 18 s (20 atoms, 18 k-points) to 59 s (40 atoms, 12 k-points) on 16 vCPUs (Intel Xeon), summing to 7.9 min.", "UppASD, classical Heisenberg Monte Carlo temperature scan with the model's ground state and spin waves (2 spins and 12 couplings per cell, supercells of some thousands of spins): 19 s on 16 vCPUs (AMD EPYC).", "Together these used 2.2 vCPU-hours."]}}